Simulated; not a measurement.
{"formula": "NdVO4", "space_group": "I4_1/amd", "property": "the optical frequencies, with the atoms that move in each", "method": {"name": "lattice dynamics at Γ, starting from the crystal as relaxed in LAK", "program": "VASP 6.6.1", "run_in": "LAK", "as_run": ["VASP calculated the vibrations at Γ from displacements in LAK, for the relaxed crystal."], "in_general": "The harmonic frequencies at the zone centre of the primitive cell are calculated in the ground state's own method and magnetic order, for a metal or an insulator. They leave out the longitudinal shift, anharmonicity and the rest of the zone, so they can't show that a crystal is stable. Against 15 or more crystals' measurements, r²SCAN's and HSE06's highest frequency was typically 2 or 3% off, more if soft. Our DFT code gives the force constants, or VASP the forces on displaced atoms, from which our own scripts take them. The scripts impose the crystal's symmetry and the acoustic sum rule, and find the modes.", "caveats": ["Our PAW files hold the 4f electrons of Nd in the core, as those of a trivalent ion, so its 4f moments and levels are left out unless a method treats that shell by name."]}, "notes": ["VASP calculated the vibrations at Γ from displacements in LAK, for the relaxed crystal."], "structure": {"origin_choice": 2, "cell": {"a": 7.392, "c": 6.5}, "sites": [["Nd", "4a", 0, 0.75, 0.125], ["V", "4b", 0, 0.25, 0.375], ["O", "16h", 0, 0.0707, 0.2068]], "relaxed_in": "LAK", "starting_structure": "a measured one from the Crystallography Open Database"}, "values": {"lowest_optical_vibration_at_Γ_in_cm⁻¹": 88, "highest_vibration_at_Γ_without_the_longitudinal_shift_in_cm⁻¹": 897}, "notes_on_the_results": {"notes": ["Optical vibrations at Γ in cm⁻¹, each with the element that has the largest share of its kinetic energy: 88 (100% O), 115 (×2, 58% Nd), 127 (87% Nd), 155 (×2, 59% O), 163 (100% O), 167 (×2, 38% O), 219 (45% O), 241 (×2, 65% O), 243 (51% O), 264 (×2, 92% O), 270 (100% O), 311 (×2, 79% O), 339 (100% O), 383 (×2, 88% O), 385 (100% O), 449 (69% O), 453 (100% O), 478 (78% O), 772 (×2, 67% O), 798 (61% O), 804 (66% O), 811 (×2, 68% O), 884 (100% O), 897 (100% O). In a polar crystal these are the transverse frequencies.", "Each element's frequency in cm⁻¹, if one of its atoms moved in every primitive cell, all in step, with the other atoms held, as a root mean square over sites and directions: Nd 145, V 508 and O 487. The root mean square of all the frequencies at Γ, with the three acoustic ones as zero, is 453 cm⁻¹."]}, "run_times": {"this_calculation": ["VASP, LAK forces in one displaced cell for Γ phonons, 12 runs (12 atoms, 45 k-points): 74 s to 6.1 min each on 16 vCPUs (AMD EPYC), summing to 35 min."]}}